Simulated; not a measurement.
{"formula": "TmP5", "space_group": "P2_1/m", "property": "effective masses", "method": {"name": "r²SCAN without spin–orbit coupling or phonons, as the bare bands' conductivity masses, averaged over each edge's carriers at 300 K", "program": "Our DFT code and BoltzTraP2 26.3.1"}, "notes": ["A carrier's mass is the harmonic mean over directions.", "The distance to the next band is the least at one k-point, among the states within 0.1 eV of the edge.", "Real 4f levels, which are left out, can lie within the gap, and then take the place of a band edge.", "Coordinates of k are in the reciprocal axes of the conventional cell.", "The remaining notes are on the crystal's structure and ground state.", "Tm is calculated as trivalent, with its 4f electrons held in the core, so their moment and levels are left out. Its PAW file is pslibrary's, regenerated with an added f projector that was set by agreement with VASP."], "caution": "Some of these results are doubtful; see the notes after them.", "values": {"electron_mass_mₑ": 0.48, "electron_masses_by_direction_mₑ": {"at 6° from the normal to the bc plane": 0.34, "at 6° from c": 0.44, "along b": 0.92}, "electron_density_of_states_mass_mₑ": 0.71, "effective_density_of_conduction_states_at_300_K_per_cm3": 1.5e+19, "conduction_bottom_at": "near k = (0, 0.1, 0.5)", "distance_to_the_next_conduction_band_eV": 0.75, "hole_mass_mₑ": 0.72, "hole_masses_by_direction_mₑ": {"at 11° from a": 0.57, "along b": 0.62, "at 11° from the normal to the ab plane": 1.3}, "hole_density_of_states_mass_mₑ": 0.71, "effective_density_of_valence_states_at_300_K_per_cm3": 1.5e+19, "valence_top_at": "zone-boundary point k = (0.5, 0, 0)", "distance_to_the_next_valence_band_eV": 0.22}, "structure": {"cell": {"a": 4.926, "b": 9.335, "c": 5.314, "beta": 102.45}, "sites": [["Tm", "2e", 0.0014, 0.25, 0.3474], ["P", "2e", 0.275, 0.25, 0.8916], ["P", "4f", 0.285, 0.5286, 0.4041], ["P", "4f", 0.3841, 0.5929, 0.0437]], "relaxed_in": "r²SCAN", "starting_structure": "a calculated one from the Materials Project"}, "ground_state": {"method": "r²SCAN", "program": "our DFT code", "energy_above_hull_meV_per_atom": 0, "magnetic_order_without_4f_moments": "none"}, "notes_on_the_results": {"notes": ["The gap of these bands, 0.33 eV, is well under HSE06's, 0.69, so their edges may be other states than the real ones, or have other shapes.", "The remaining notes are on the crystal's structure and ground state.", "In r²SCAN, a gap as narrow as this crystal's is often half the real one, or less."], "on_the_method": {"known_error": "These bands' gap is far from HSE06's, which our tests don't cover, and a light band's mass can then be off by a factor of two or more."}}, "run_times": {"this_property": ["Our DFT code, r²SCAN single point with band energies, 6 runs (12 atoms, 108 k-points): from 7 s (bands at 74 k-points) to 15 s (bands at 281 k-points) on 16 vCPUs (AMD EPYC), summing to 62 s.", "Our DFT code, r²SCAN single point with band energies (12 atoms, 108 k-points, bands at 1 k-point): 8 s on 4 vCPUs (AMD EPYC).", "BoltzTraP2, band interpolation and Boltzmann transport (12 atoms, 3 bands, 657 irreducible k-points): 27 s on 4 vCPUs (AMD EPYC).", "Together these used 19 vCPU-minutes."]}}